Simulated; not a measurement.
{"material": "amorphous Nb₄₅Te₅₅ oxide", "family": "optical oxide films and glasses", "design": {"base": "Te", "second": "Nb", "second_percent": 45, "third": null, "third_percent": 0, "fourth": null, "fourth_percent": 0}, "nominal_atomic_percent": {"Nb": 13.95, "O": 68.99, "Te": 17.05}, "method": "The learned potential PET-MAD-S 1.6 cooled 6 melts of about 100 atoms (starting temperature 3100 to 3600 K) at 68 to 79 K/ps, with its pressure corrected to DFT's, to 45% of their starting temperature, and then to 300 K in a few ps. r²SCAN+rVV10 then relaxed each glass's atoms and volume at 0 K. Springs kept the hot anions from pairing. So fast a quench leaves more disorder than a real glass has, and the composition may really crystallise or unmix. VASP then calculated the cells in r²SCAN+rVV10 at one k-point, without spin. A cell counts as relaxed if no force is over 0.15 eV/Å. A learned potential proposes how the ions follow a strain or a field, and directions in which it slides are pinned. That can leave one cell's modulus a fifth too high. The moduli are Voigt's averages, an upper bound. Neighbours are counted within 1.32 times the cation's usual distance to its three nearest anions, and their means are over the cations. The mean bond length averages each kind of bond's median. The formation energy is from the elements' crystals and molecules, whose runs had their own cutoff and k-meshes, with no correction. The electrons' responses are plain r²SCAN's. The spectrum is of independent electrons on a finer mesh, with the empty bands raised by HSE06's shift. Tauc's line is fitted where α is 30,000 to 200,000 per cm, and no gap is given where it ends well below the cells' lowest transitions. The index is at 633 nm, from ε∞ in a finite field, with that spectrum's dispersion.", "check_against_measurements": {"summary": "Against measurements on dense films and bulk glasses of oxides and oxynitrides, this method's mean error, and its root-mean-square error in a change, were: density 1% low and 5% (45 cases); Young's modulus 18% low and 21% (29 cases); index 1% high and 3% (34 cases); dielectric constant κ 3% low and 37% (76 cases); Tauc gap 13% low and 23% (31 cases, and 1 with no value). Over amorphous materials of all sorts, they were 1% high and 2% for 50 bond lengths, and 1% high and 13% for 53 coordination numbers. No formation energy or thermal conductivity was compared.", "properties": {"density": {"bar": "met", "least_change_taken_as_resolved": "12%"}, "Young's modulus": {"bar": "missed, with an error in a change of 21% (23% among films), against a bar of 11% and 64% for predicting no change", "least_change_taken_as_resolved": "26%"}, "refractive index": {"bar": "missed, with an error in a change of 4.1% among films, against a bar of 3.5% and 19% for predicting no change", "least_change_taken_as_resolved": "7%"}, "dielectric constant κ": {"bar": "missed, with an error in a change of 37% (45% among films), against a bar of 15% and 90% for predicting no change", "least_change_taken_as_resolved": "57%"}, "Tauc gap": {"bar": "missed, with an error in a change of 23%, against a bar of 9% and 39% for predicting no change", "least_change_taken_as_resolved": "26%"}, "mean bond length": {"bar": "missed, with an error in a change of 2.7% among films, against a bar of 2% and 22% for predicting no change", "least_change_taken_as_resolved": "4%"}, "mean coordination number": {"bar": "missed, with an error in a change of 13% (15% among films), against a bar of 10% and 69% for predicting no change", "least_change_taken_as_resolved": "17%"}}}, "density_g_per_cm3": {"mean": 5.006, "standard_error": 0.086, "cells": 6}, "youngs_modulus_gpa": {"mean": 56.881, "standard_error": 2.881, "cells": 5}, "refractive_index": {"mean": 2.213, "standard_error": 0.018, "cells": 4}, "static_dielectric_constant": {"mean": 28.092, "standard_error": 2.101, "cells": 4}, "tauc_gap_ev": {"mean": 3.637, "standard_error": 0.048, "cells": 4}, "mean_coordination": {"mean": 4.806, "standard_error": 0.031, "cells": 6}, "mean_bond_length_angstrom": {"mean": 1.961, "standard_error": 0.002, "cells": 6}, "formation_energy_ev_per_atom": {"mean": -1.955, "standard_error": 0.003, "cells": 6}, "reuss_lower_bound_on_youngs_modulus_gpa": 51.506, "neighbours": {"Nb": {"O": {"number": 5.845, "median_distance_angstrom": 1.979}}, "O": {"Nb": {"number": 1.186, "median_distance_angstrom": 1.979}, "Te": {"number": 0.973, "median_distance_angstrom": 1.939}}, "Te": {"O": {"number": 3.951, "median_distance_angstrom": 1.939}}}, "spectrum": {"note": "Near and below the gap it includes the defect states that so fast a quench leaves.", "photon_energy_ev": [2.6, 3.1, 3.6, 4.1, 4.6, 5.1, 5.6, 6.1, 6.6], "epsilon_2": [0.0, 0.0, 0.007, 0.507, 1.93, 3.779, 5.121, 5.963, 5.98]}, "notes_on_the_results": {"remarks": ["Cell 4 gave no elastic constants. They came out unstable, which this method's noise can cause.", "HSE06's highest filled and lowest empty levels at Γ, which may be a defect's, lie 3.72, 3.70, 3.75, 3.78 eV apart in the cells. It puts the six levels on each side of the gap 0.93 eV further apart, on average, than r²SCAN does.", "Tauc's line is fitted to the cells' mean r²SCAN spectrum of independent electrons, raised by that much, where α is 30,000 to 200,000 cm⁻¹. α first reaches 10,000 cm⁻¹ at 3.90 eV and 100,000 cm⁻¹ at 4.40 eV.", "The cells' own indices are 2.214, 2.247, 2.226, 2.163, and those cells' mean density is 5.098 g/cm³."]}, "run_times": ["melt and quench on the learned potential PET-MAD-S 1.6 (with VASP's single points, to correct its pressure), 6 runs (100 atoms): 7,843 to 10,471 s each on 4 vCPUs (AMD EPYC).", "r²SCAN+rVV10 relaxation in VASP, 6 runs (100 atoms): 884 to 2,819 s each on 16 vCPUs (AMD EPYC).", "r²SCAN response to a field in VASP, 4 runs (100 atoms): 1,398 to 3,571 s each on 16 vCPUs (AMD EPYC, Intel Xeon).", "r²SCAN+rVV10 force constants in VASP, 4 runs (100 atoms): 733 to 999 s each on 16 vCPUs (AMD EPYC).", "r²SCAN+rVV10 elastic constants in VASP, 5 runs (100 atoms): 1,028 to 1,475 s each on 16 vCPUs (AMD EPYC, Intel Xeon).", "HSE06 levels in VASP, 4 runs (100 atoms): 266 to 352 s each on 16 vCPUs (AMD EPYC, Intel Xeon).", "r²SCAN optical spectrum in VASP, 4 runs (100 atoms): 853 to 1,168 s each on 16 vCPUs (AMD EPYC).", "r²SCAN response to a field in VASP (again, by damped steps, as the Born charges had missed their sum rule) (100 atoms): 6,060 s on 16 vCPUs (AMD EPYC).", "r²SCAN+rVV10 elastic constants in VASP, with no result: 1,831 s on 16 vCPUs (AMD EPYC)."]}